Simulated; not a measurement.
{"formula": "GdCoGa2", "space_group": "Cmmm", "property": "relaxed structure and formation energy", "method": {"name": "r²SCAN", "program": "dft", "known_error": "On magnetic metals in our tests, it missed measured formation enthalpies by 0.08 eV per atom and volumes by 2% on average. Its competing phases and elements may have used one too. Put on one zero, their energies agreed within 0.13 meV per atom in nine of ten, but about one magnetic run in fifty ended in another state."}, "notes": ["A learned potential took the relaxation's first steps, and DFT finished it. No distortion of lower symmetry was looked for, except any that an order of spins or orbitals brings, so the crystal may be unstable against one.", "The hull is built from a list of measured and predicted phases of these elements, in the same method. Most of those were relaxed by a learned potential and then loosely by DFT, which in a few left the potential's cell as it was.", "In our tests the cohesive energies of 22 transition metals missed by 0.4 eV per atom on average, and a compound carries its elements' errors in proportion.", "The states at the Fermi level are averaged over about 0.1 eV.", "A label such as Ga1 counts that element's sites, in the structure's order.", "Our list of phases has no other structure of this formula, so none was compared.", "r²SCAN puts the magnetic metals Cr, Fe and Co too low in energy beside many of their compounds, so one that has been made can seem unstable, most of all where that element is among its competing phases. In our tests, the formation energies of CoSb, Co₂P, Zr₂Co, HfCo₂, FeGe, FeSi and Cr₃Si lay about 0.1 to 0.2 eV per atom above measured ones, but those of Pt's alloys with Cr or Fe (CrPt₃, FePt, FePt₃ and Fe₃Pt) lay about as far below.", "r²SCAN can give a metal moments that are too large, or that the real one lacks, and can choose the wrong order."], "caution": "Some of these results are doubtful; see the notes after them.", "structure": {"cell": {"a": 4.09, "b": 17.634, "c": 4.046}, "sites": [["Gd", "4i", 0, 0.3558, 0], ["Co", "4j", 0, 0.0731, 0.5], ["Ga", "2a", 0, 0, 0], ["Ga", "2c", 0.5, 0, 0.5], ["Ga", "4j", 0, 0.2085, 0.5]], "relaxed_in": "r²SCAN", "before_relaxation": {"source": "a calculated one from the Materials Project", "space_group": "Cmmm", "cell": {"a": 4.067, "b": 17.568, "c": 4.041}, "sites": [["Gd", "4i", 0, 0.3575, 0], ["Co", "4j", 0, 0.0732, 0.5], ["Ga", "2a", 0, 0, 0], ["Ga", "2c", 0.5, 0, 0.5], ["Ga", "4j", 0, 0.208, 0.5]]}}, "values": {"formation_energy_eV_per_atom": -0.508, "energy_above_hull_meV_per_atom": 49, "cohesive_energy_eV_per_atom": 4.11, "band_gap_eV": 0.0, "states_at_fermi_level_per_eV_per_atom": 0.56, "unenhanced_sommerfeld_coefficient_mJ_per_K2_per_mol_of_atoms": 1.32, "density_g_per_cm3": 8.1, "volume_Å3_per_atom": 18.24, "magnetic_order": "antiferromagnetic", "kind_of_order_is_decided_in_this_method": true, "net_moment_μB_per_formula_unit": 0.0, "dimensions_of_bonding": 3, "is_polar": false, "nearest_neighbours_Å": {"Co–Ga": 2.39, "Gd–Ga": 3.09}, "neighbours": {"Gd": "10 Ga at 3.09 to 3.29 Å and 4 Co at 3.14 Å", "Co": "5 Ga (1 at 2.39, 2 at 2.40 and 2 at 2.42 Å), 1 Co at 2.58 Å and 4 Gd at 3.14 Å", "Ga1": "4 Co at 2.40 Å, 4 Ga at 2.88 Å and 4 Gd at 3.26 Å", "Ga2": "4 Co at 2.42 Å, 4 Ga at 2.88 Å and 4 Gd at 3.25 Å", "Ga3": "1 Co at 2.39 Å, 2 Ga at 2.51 Å and 6 Gd (4 at 3.09 and 2 at 3.29 Å)"}, "lowest_mixture_of_other_formulas": [{"formula": "GdGa2", "space_group": "P6/mmm", "share_of_atoms": 0.75, "formation_energy_eV_per_atom": -0.743, "structure_is_from": "the Materials Project"}, {"formula": "Co", "share_of_atoms": 0.25}], "energy_above_that_mixture_meV_per_atom": 49}, "notes_on_the_results": {"notes": ["The formation energy is relative to ferromagnetic hcp Gd, ferromagnetic fcc Co (lower in r²SCAN than its usual form) and α-Ga.", "The relaxed crystal is itself among the listed phases, one from the Materials Project, and the Materials Project or the COD lists a sample in its space group.", "In its magnetic order, a distortion strains the crystal by up to 0.2% and shifts atoms by up to 0.01 Å, which is averaged out in the structure that is given."]}, "run_times": {"relaxation_and_ground_state": ["r²SCAN single point, 21 runs (spin-polarised): from 9 s (8 atoms, 64 k-points) to 1.8 min (16 atoms, 192 k-points, light settings) on 4 vCPUs, summing to 19 min.", "r²SCAN single point, 2 runs (16 atoms, spin-polarised): 3 s (160 k-points, light settings) and 5 s (288 k-points) on one H100 GPU.", "r²SCAN single point (16 atoms, 192 k-points, spin-polarised, light settings): 18 s on 16 vCPUs (AMD EPYC).", "r²SCAN relaxation (8 atoms, 270 k-points, spin-polarised, 7 steps): 4.3 min on 4 vCPUs (AMD EPYC 9R45).", "r²SCAN single point, 4 runs (spin-polarised, light settings): from 2.1 min to 4.6 min (both of those: 8 atoms, 320 k-points) on 4 vCPUs, summing to 14 min.", "r²SCAN single point (16 atoms, 160 k-points, spin-polarised, light settings): 55 s on one H100 GPU.", "r²SCAN relaxation, 2 runs (spin-polarised): 79 s (8 atoms, 576 k-points, 5 steps) and 1.8 min (16 atoms, 147 k-points, 6 steps) on 4 vCPUs (Intel Xeon 6975P-C).", "r²SCAN single point with band energies (16 atoms, 288 k-points, bands at 219 k-points, spin-polarised): 7 s on one H100 GPU.", "Together these used 2.8 vCPU-hours and 71 s of an H100."]}}